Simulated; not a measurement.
{"formula": "ZrNiPt2", "space_group": "P4/mmm", "property": "optical response and colour of a metal", "method": {"name": "r²SCAN", "program": "dft", "known_error": "In our tests on 21 metals, its reflectance near 633 nm missed the measured one by 4 percentage points in the median, but by 19 to 28 in copper, TiN and AuAl₂, and in an earlier test by 38 in VN."}, "notes": ["The spectrum is that of independent particles, without local fields or spin–orbit coupling. The free electrons' damping isn't calculated, but taken as 0.1 eV. The transitions between bands are smeared by 0.1 eV, and their lifetimes, which would smooth peaks and dips, are left out.", "A reflectance is a flat surface's at normal incidence, and the colour is that of its mirror reflection in daylight. They and ε are means over polarisations. The film is free-standing and has that mean ε, and the sunlight is AM1.5G. The sphere is far smaller than the wavelength, and a value for a range is a mean over photon energy. The dip is the lowest clear local minimum from 390 to 750 nm, and its place is only rough.", "The lowest plasmon is taken as the first energy at which ε₁ rises through zero with an ε₂ under 2, or under 5 if that zero is sharp. The strongest peak of energy loss can lie far higher. Over 8 eV ε₁ often grazes zero, so the plasmon can be many eV wide, and another zero could have counted. Its energy hasn't been tested against measurement."], "structure": {"cell": {"a": 3.951, "c": 3.902}, "sites": [["Zr", "1a", 0, 0, 0], ["Ni", "1c", 0.5, 0.5, 0], ["Pt", "2e", 0, 0.5, 0.5]], "relaxed_in": "r²SCAN", "starting_structure": "a calculated one from the Open Quantum Materials Database"}, "values": {"unscreened_plasma_energy_of_free_electrons_eV": 2.46, "polarisation_of_plasmon_and_onset": "none, as they are those of the mean ε", "lowest_plasmon_eV": 13.67, "interband_onset_eV": null, "reflectance_percent": {"450 nm": 62, "550 nm": 57, "633 nm": 59, "650 nm": 59}, "permittivity_at_633_nm": {"ε1": 15, "ε2": 36}, "dip_in_reflectance": {"wavelength_nm": 530, "reflectance_percent": 57}, "interband_ε2": {"0.5 eV": 4.2, "0.75 eV": 5.9, "1 eV": 12, "1.25 eV": 25, "1.5 eV": 41, "2 eV": 37, "3 eV": 28, "5 eV": 8.9}, "colour_CIELAB": {"L*": 81, "a*": 2, "b*": -3, "C*": 4}, "sunlight_absorbed_by_an_opaque_piece_percent": 42, "daylight_through_a_10_nm_film_percent": 11, "width_of_hyperbolic_range_eV": 0.0, "absorption_of_a_small_sphere_in_water_um2_per_um3": {"400 to 700 nm": 7.0, "700 to 1350 nm": 1.6}, "mean_interband_ε2_from_800_to_2500_nm": 17}, "ground_state": {"method": "r²SCAN", "program": "dft", "energy_above_hull_meV_per_atom": 24, "magnetic_order": "none"}, "notes_on_the_results": {"notes": ["The free electrons' plasma energy is 2.46 eV (2.4 across c and 2.5 along c). The mean ε₁ first rises through zero at 0.39 eV, but with an ε₂ of 14 that is too damped to count as a plasmon. The lowest zero that is sharp, or has little loss, is the plasmon at 13.67 eV.", "Up to 8 eV, the mean ε₂ of the transitions between bands has local peaks of 44 at 1.6 eV and 39 at 2.6 eV. It is already over 1 at 0.3 eV, the lowest energy that is looked at, so no onset is given. A clear window, in which it stays under 1 just above the plasmon, is looked for only where the plasmon lies under 5 eV.", "At 633 nm, depending on the polarisation, it reflects 57% across c and 62% along c, a contrast of 4 points by the unrounded values.", "The absorption of a small sphere of it in water has no strong, clear peak between 0.5 and 5 eV, but rises to 59 μm² per μm³ by 5 eV. The sphere's plasmon needs ε₁ near −3.5 and a small ε₂.", "From 2.72 eV to 3.10 eV, ε₁ is negative for one polarisation and positive for another. But to count as hyperbolic it has to be larger in size than ε₂ in both, and no such range is 0.05 eV wide. Within that stretch it comes nearest at 3.04 eV, where ε is 0.60 + 29i across c and −9.8 + 26i along c.", "The remaining notes are on the crystal's structure and ground state.", "The crystal lies 24 meV per atom above another structure of this formula, one from our own calculations in space group Cmcm."]}, "run_times": {"this_property": ["r²SCAN single point with independent-particle optics (4 atoms, 972 k-points, 40 empty bands, k·p interpolation between the k-points): 11 min on 4 vCPUs (AMD EPYC)."]}}